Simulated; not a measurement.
{"formula": "Ge", "space_group": "Fd-3m", "property": "point defect", "of": {"defect": "Cu on Ge's site"}, "method": {"name": "r²SCAN supercell at one k-point, searched from several starting structures in PBEsol, corrected for its size, and set against HSE06's band edges, with the energies of the states that are stable or nearly so from a larger supercell of 128 atoms", "program": "VASP 6.6.1, with our DFT code for the band edges and the permittivity, and pydefect 0.10.1 for the correction", "known_error": "This sort of defect wasn't checked systematically, but donors' levels deeper than 0.1 eV were 0.4 eV from measured ones on average, and anion vacancies' 0.6 eV; formation energies were 0.5 eV off for Schottky and Frenkel pairs, nearly all in halides, and a like calculation of neutral oxygen vacancies was 0.8 eV off; those tests had no larger supercell. This method failed a later check on impurities in Ge, which was that check's only host with a gap under 1 eV. It missed 7 of 21 measured levels, and we allowed at most a fifth. With each missed one put at a band edge, it was off by 24% of the gap on average, and a guess of mid-gap by 23%. That leaves out 9 more, which it hadn't settled or hadn't been run for. This method failed a later check on 3d metals on a host atom's site, though it would have passed without the cases in Ge. It missed 8 of 35 measured levels, and we allowed at most a fifth. With each missed one put at a band edge, it was off by 19% of the gap on average, and a guess of mid-gap by 23%. That leaves out 10 more, which it hadn't been run for. Of the 19 in hosts other than Ge it missed 1, and was off by 10%, against that guess's 24%."}, "notes": ["Only the nearest neighbours are listed, so longer bonds may be left out."], "caution": "Some of these results are doubtful; see the notes after them.", "structure": {"origin_choice": 2, "cell": {"a": 5.673}, "sites": [["Ge", "8a", 0.125, 0.125, 0.125]], "relaxed_in": "r²SCAN", "starting_structure": "a measured one from the Crystallography Open Database"}, "values": {"host_band_gap_eV": 0.77, "stable_charges": [0, -1, -2], "further_charges_may_be_stable": true, "transition_levels": [{"charges": "0/-1", "above_valence_band_eV": 0.01, "below_conduction_band_eV": 0.75, "kind": "shallow acceptor"}, {"charges": "-1/-2", "above_valence_band_eV": 0.29, "below_conduction_band_eV": 0.47}], "formation_energy_with_fermi_level_at_valence_band_top_eV": {"0": 1.86, "-1": 1.87, "-2": 2.17, "-3": 2.94}, "formation_energy_with_fermi_level_in_mid_gap_eV": 1.4, "growth_for_these_energies": {"favours_the_defect": "most", "chemical_potentials_from_elements_at_0_K_eV": {"Cu": 0.0, "Ge": 0.0}, "in_equilibrium_with": ["elemental Cu"]}, "unpaired_electrons": {"-1": 0, "-2": 1}}, "measured": ["Measured on Ge (Fd-3m): defect level above the valence band 0.04 eV (for Cu, acceptor).", "Measured on Ge (Fd-3m): defect level above the valence band 0.3 eV (for Cu, acceptor, second ionization level).", "Measured on Ge (Fd-3m): defect level above the valence band 0.3 eV (single crystal, for Cu, deep acceptor level, Hall effect).", "Measured on Ge (Fd-3m): defect level above the valence band 0.33 eV (for Cu, acceptor, second of three levels).", "Measured on Ge (Fd-3m): defect level above the valence band 0.04 eV (for Cu, acceptor, first hole).", "Measured on Ge (Fd-3m): defect level above the valence band 0.32 eV (for Cu, double acceptor, doubly charged Cu2- level).", "Measured on Ge (Fd-3m): defect level below the conduction band 0.26 eV (for Cu, acceptor).", "Measured on Ge (Fd-3m): defect level below the conduction band 0.26 eV (for Cu, acceptor, substitutional, 2-/3-, Hall vs temperature).", "Measured on Ge (Fd-3m): defect level below the conduction band 0.26 eV (for Cu, substitutional acceptor, 2-/3-, Hall vs temperature)."], "ground_state": {"method": "r²SCAN", "program": "our DFT code", "energy_above_hull_meV_per_atom": 0, "magnetic_order": "none"}, "notes_on_the_results": {"notes": ["Charges from −1 to −3 were calculated, in a supercell of 54 atoms whose images lie 12.0 Å apart. There, at one mean-value k-point, away from Γ, VASP relaxed six defect structures with PBEsol, and then, with r²SCAN, the best at each charge that the defect held. A relaxation stops, often at its first step in the second functional, once it is predicted to gain under 4 meV more in the first or 8 meV in the second, and that gain is counted. One that runs out of steps may have up to 50 meV left. The size correction (after Kumagai and Oba) uses a static permittivity of 17.5. Across a direct gap of only 0.37 eV that permittivity may be too large, and so the correction too small.", "Aligned by the mean electrostatic potential, HSE06's valence-band top lies 0.12 eV below r²SCAN's, and its conduction-band bottom 0.24 eV above r²SCAN's, whose gap is 0.41 eV with the supercell's settings. Unless it is said below, a deep level stays put while those edges move, so its depth changes by that edge's shift.", "With r²SCAN, VASP also relaxed the states that are stable or nearly so in a larger supercell, of 128 atoms whose images lie 16.0 Å apart, and corrected them likewise. That changed their energies by +0.21 eV at −1, +0.11 eV at −2 and +0.02 eV at −3. The results include those changes, while the structures, the relaxation that follows a capture and any other state's energy are the first cell's. Counting from the valence-band top, the first cell alone gave (0/−1) shallow, about 0.012 eV from the valence-band top by a hydrogen-like model; (−1/−2) at 0.39 eV. A still larger cell might move the formation energy by up to as much again, either way.", "The level (0/−1) is shallow: no supercell had that charge, and a hydrogen-like model with a calculated band mass of 0.27 free-electron masses binds it by roughly 0.012 eV. At a charge of −1 the hole has a wide orbital made of the band's own states, so that hole's energy is counted from the valence-band top, and moves with it from r²SCAN to HSE06.", "At a charge of −2, with one unpaired electron and 43% of the atoms' spin on one Cu and two Ge, it has 4 Ge at 2.28 to 2.30 Å, where Ge had 4 Ge at 2.46 Å. At a charge of −1, it has 4 Ge at 2.27 to 2.33 Å, where Ge had 4 Ge at 2.46 Å.", "These energies put the crystal 1 meV per atom above its competing phases of other formulas, which is within the functional's error, so it is taken as level with them, which narrows the chemical potentials' range or fixes them.", "The following capture's numbers are only for information, and aren't settled, since a carrier has a wide orbital, which so small a cell confines. At a charge of −1 the defect can capture an electron from the conduction-band bottom, which frees 0.47 eV. The atoms then move, by 1.2 amu^½ Å in mass-weighted distance, and give 0.07 eV to phonons, so the emission peaks at 0.40 eV. They relax too little within the cell for the phonons' energy to be told from noise, but by a classical estimate the band is 0.15 eV wide at half its height at 300 K. As it came, that energy is 30 meV, for a Huang–Rhys factor of 2.5, which is only for information. The two states' parabolas cross 0.54 eV up, which is the classical barrier to capture without light. Any error in HSE06's gap passes into these energies.", "Where Cu has a partly filled d or f shell, its levels are less sure, since r²SCAN misplaces such a shell. No run was made at a charge of 0, so a deeper state there isn't ruled out. No run was made at a positive charge, since the search stops where PBEsol shows no level of the defect's own for more holes, so such a state isn't ruled out.", "The remaining notes are on the crystal's structure and ground state.", "In r²SCAN, a gap as narrow as this crystal's is often half the real one, or less."]}, "run_times": {"this_property": ["Our DFT code, r²SCAN single point (2 atoms, 6×6×6 k-mesh): 4 s on 4 vCPUs (Intel Xeon).", "Our DFT code, HSE06 single point with band energies (2 atoms, 7×7×7 k-mesh, bands at 3 k-points): 10 s on 16 vCPUs (AMD EPYC).", "Our DFT code, r²SCAN single point with band energies (2 atoms, 7×7×7 k-mesh, bands at 4 k-points): 5 s on 4 vCPUs (Intel Xeon).", "Our DFT code, r²SCAN DFPT Γ-point phonons, permittivity and Born charges with their ground state (2 atoms, 9×9×9 k-mesh, 9×9×9 k-mesh for the density and further k-points of its own for the field's response): 20 s on 4 vCPUs (Intel Xeon).", "pydefect, finite-size charge corrections, 14 runs: 1 to 3 s each on 4 vCPUs, summing to 29 s.", "Its runs, timed or not, include those on the perfect crystal, and any on an element, but not those behind its hull of competing phases."]}}